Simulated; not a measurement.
{"formula": "Cs2SnVCl6", "space_group": "Fm-3m", "property": "relaxed structure and formation energy", "method": {"name": "r²SCAN+U+rVV10 (U = 1 eV on V)", "program": "dft", "known_error": "On oxides and halides with a U in our tests, it missed measured formation enthalpies by 0.03 eV per atom and volumes by 2% on average. Its competing phases and elements may have used any of our builds. Put on one zero, their energies agreed within 0.13 meV per atom in nine of ten, but about one magnetic run in fifty ended in another state."}, "notes": ["A learned potential took the relaxation's first steps, and DFT finished it. No distortion of lower symmetry was looked for, except any that an order of spins or orbitals brings, so the crystal may be unstable against one.", "The values with spin–orbit coupling rest on a further run, with no atom moved and the spins started along c. All the others leave it out.", "The hull is built from a list of measured and predicted phases of these elements, in the same method. Most of those were relaxed by a learned potential and then loosely by DFT, which in a few left the potential's cell as it was.", "The energies of the metals with a U, and of O₂, F₂ and Cl₂, each have a shift that is fitted to measured formation enthalpies.", "The formation energy is relative to bcc Cs, grey Sn, V's fitted energy and Cl₂'s fitted energy.", "Our list of phases has no other structure of this formula, so none was compared.", "Its gap is called direct or indirect in the zone of the magnetic cell, which is twice as large as the crystal's primitive cell and folds its bands.", "In our tests on five chlorides and bromides, the gap in r²SCAN with a U was up to 1.5 eV too narrow.", "r²SCAN+U+rVV10 can choose the wrong magnetic order, or give one to a crystal that really has none."], "values": {"formation_energy_eV_per_atom": -1.785, "energy_above_hull_meV_per_atom": 33, "band_gap_eV": 2.64, "gap_is_direct": false, "least_direct_gap_eV": 2.7, "density_g_per_cm3": 3.68, "volume_Å3_per_atom": 29.24, "magnetic_order": "antiferromagnetic", "kind_of_order_is_decided_in_this_method": true, "net_moment_μB_per_formula_unit": 0.0, "formation_energy_with_spin_orbit_eV_per_atom": -1.781, "band_gap_with_spin_orbit_eV": 2.55, "dimensions_of_bonding": 3, "is_polar": false, "nearest_neighbours_Å": {"V–Cl": 2.49, "Sn–Cl": 2.77, "Cs–Cl": 3.73}, "neighbours": {"Cs": "12 Cl at 3.73 Å [CsCl₁₂ cuboctahedron]", "Sn": "6 Cl at 2.77 Å [SnCl₆ octahedron]", "V": "6 Cl at 2.49 Å [VCl₆ octahedron]", "Cl": "1 V at 2.49 Å, 1 Sn at 2.77 Å (V–Cl–Sn 180°) and 4 Cs at 3.73 Å"}, "lowest_mixture_of_other_formulas": [{"formula": "CsSnCl3", "space_group": "P2_1/c", "share_of_atoms": 0.5, "formation_energy_eV_per_atom": -1.657, "structure_is_from": "the Materials Project"}, {"formula": "CsVCl3", "space_group": "P6_3/mmc", "share_of_atoms": 0.5, "formation_energy_eV_per_atom": -1.98, "structure_is_from": "the Materials Project"}], "energy_above_that_mixture_meV_per_atom": 33}, "structure": {"cell": {"a": 10.536}, "sites": [["Cs", "8c", 0.25, 0.25, 0.25], ["Sn", "4a", 0, 0, 0], ["V", "4b", 0.5, 0.5, 0.5], ["Cl", "24e", 0.2632, 0, 0]], "relaxed_in": "r²SCAN+U+rVV10 (U = 1 eV on V)", "before_relaxation": {"source": "a calculated one from the Alexandria database", "space_group": "Fm-3m", "cell": {"a": 10.671}, "sites": [["Cs", "8c", 0.25, 0.25, 0.25], ["Sn", "4a", 0, 0, 0], ["V", "4b", 0.5, 0.5, 0.5], ["Cl", "24e", 0.265, 0, 0]]}}, "notes_on_the_results": {"notes": ["Through its 6 Cl, Sn shares corners with 6 V. Through its 6 Cl, V shares corners with 6 Sn. That count leaves out Cs.", "The spins lie 7.5 Å or more apart and hardly couple, so they would be paramagnetic at all but the lowest temperatures.", "Occupations of the d shells' natural orbitals, out of 1 for each spin, with U = 1 eV on V: V, majority 0.99 × 3, 0.16 × 2 and minority 0.13 × 2, 0.03 × 3."]}, "run_times": {"relaxation_and_ground_state": ["The learned potential PET-OMat, first guess at the structure, which DFT may not use (10 atoms): 6 s on 4 vCPUs (AMD EPYC).", "r²SCAN+U+rVV10 single point, 6 runs (spin-polarised): from 7 s (10 atoms, 3×3×3 k-mesh, light settings) to 18 s (10 atoms, 3×3×3 k-mesh) on 4 vCPUs (Intel Xeon), summing to 65 s.", "r²SCAN+U+rVV10 single point, 2 runs (20 atoms, spin-polarised): 5 s (32 k-points, light settings) and 8 s (64 k-points) on 16 vCPUs (Intel Xeon).", "r²SCAN+U+rVV10 relaxation (10 atoms, 3×3×3 k-mesh, spin-polarised, 4 steps): 9 s on 4 vCPUs (Intel Xeon).", "r²SCAN+U+rVV10 single point (10 atoms, 3×3×3 k-mesh, light settings): 8 s on 4 vCPUs (Intel Xeon).", "r²SCAN+U+rVV10 single point with band energies, 5 runs (20 atoms, spin-polarised): from 13 s (16 k-points, bands at 11 k-points) to 26 s (64 k-points, bands at 50 k-points) on 16 vCPUs (Intel Xeon), summing to 1.7 min.", "r²SCAN+U+rVV10+SOC single point with band energies (20 atoms, 16 k-points, bands at 11 k-points): 27 s on 16 vCPUs (Intel Xeon).", "Together these used 43 vCPU-minutes."]}}